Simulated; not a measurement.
{"step": "CH3CH2CH3* → CH3CH2CH2* + H*", "face": "Mo(111)", "about": "Part of a network of reactions for the thermal atomic layer deposition of Mo on itself. The slab was cut from the crystal at rev-vdW-DF2's lattice (a = 3.149 Å), and is 9.7 Å thick, with its lowest 50% of atoms held. In rev-vdW-DF2 its surface energy is 8% above that of the lowest face that was tried, (110). In rev-vdW-DF2's tests of this slab with Cl, CO and an adatom, a finer k-mesh than the energies' moved an energy of adsorption by up to 0.03 eV (1.5%), a wider cell (where the site was the same) by 0.010 eV (0.6%), and more held layers by 0.06 eV (3.7%), where the percentages are of those energies' mean size.", "method": "Plane-wave PAW DFT in our DFT code. rev-vdW-DF2 made the structures and vibrations, from starts that learned potentials proposed, and r²SCAN+rVV10, optB88-vdW and RPBE are single points on those structures. optB88-vdW is close kin to rev-vdW-DF2, so their agreement shows little, and RPBE has no dispersion, so it binds large fragments too weakly. A star marks what is adsorbed. Each fragment is alone in its cell on a clean face, where a film that grows is crowded and rough. Energies are electronic, with no zero-point energy unless they say so. The slab is Mo84, with its lowest 42 atoms held, in a cell of 1.20 nm² by 27.5 Å, with a dipole correction. Its k-mesh is 2×2 shifted for structures and 3×3 shifted for energies, which are extrapolated from a Gaussian smearing of 0.2 eV. Each energy had a search for lower electronic states. rev-vdW-DF2's also tested for a magnet, and the other methods have spin only where it found one. Wavenumbers are with the slab held still, so by the reduced mass the stretch of a bond to one of its atoms is too low, by up to about half where that atom is much the lighter. Reactants and products are each at their lowest found, and apart, from runs that aren't among those timed here. Free molecules and solids were relaxed in rev-vdW-DF2 too, in cells and meshes of their own, and each method has one cutoff for them and the slab. Atoms count as bonded within 1.22 times the sum of their covalent radii plus 0.1 Å, and hollows of different stacking aren't told apart.", "search": "The learned potential PET-MAD began 18 scans and 40 guesses with the bonds half made, and refined the lowest, which it also tried at 24 other places. Another learned potential climbed from 32 copies of the lowest tops. DFT tried 4 of the lowest paths, and a lower one may exist. Moves between sites and conformers are taken to be faster than the step. One calculator jumped between all these structures, which is the likely cause of any warning on its trajectory's energy.", "known_errors": ["Against 15 barriers of small molecules on Ru, Rh, Ir and NiAl, derived from measurements (three are those of functionals that match molecular beams, one of them RPBE), the mean absolute error was 0.41 eV (46% of the mean size) in rev-vdW-DF2, 0.50 (55%) in r²SCAN+rVV10, 0.35 (39%) in optB88-vdW and 0.16 (18%) in RPBE. On average rev-vdW-DF2 put the 7 from the gas 0.56 eV (77%) too low, the 5 splittings on the surface 0.29 eV (31%) too low and the 3 recombinations 0.28 eV (22%) too high. In rev-vdW-DF2, 29 differences between them of over 0.2 eV (0.87 on average) were 58% off, and 86% had the right sign. So rev-vdW-DF2 missed our pass mark (0.2 eV and 25%, with differences under 50% off and 85% right in sign). RPBE met it. Trends between faces are barely tested. No measured case had a halogen, a precursor or a large ligand, or was on Mo or a silicide.", "A random 162 steps were searched again on PET-MAD alone, about three times as hard and from another seed. In rev-vdW-DF2 its top was over 0.1 eV lower (about 14% of a typical barrier) in 24, and that much higher in 11. Only 10 of the lower ones were converged saddles that lead to the products, and those were at most 0.5 eV lower.", "As a test of the program alone, VASP made r²SCAN+rVV10 single points on the same structures for 1099 steps of smaller fragments without spin. Its barriers differed from our DFT code's by a mean 0.004 eV (0.6% of their mean size), and by at most 0.03."], "outcome": "The top is a saddle that was converged on DFT's forces, with a negative curvature along its mode. DFT relaxations from its two sides gave the structures before and after it. Those could stop at 0.05 eV/Å, so either may be a shelf and no true minimum.", "top_above_the_reactants_eV": {"rev-vdW-DF2": 0.56, "r²SCAN+rVV10": 0.59, "optB88-vdW": 0.64, "RPBE": 0.8, "range": "0.24 eV, 37% of their mean size (0.08 eV without RPBE)"}, "top_above_the_free_molecule_eV": {"rev-vdW-DF2": 0.15, "r²SCAN+rVV10": 0.07, "optB88-vdW": 0.19, "RPBE": 0.95, "range": "0.88 eV, 259% of their mean size (0.12 eV without RPBE)", "signs": "agree"}, "reaction_energy_eV": {"rev-vdW-DF2": -0.34, "r²SCAN+rVV10": -0.5, "optB88-vdW": -0.29, "RPBE": -0.01, "range": "0.49 eV, 172% of their mean size (0.21 eV without RPBE)", "signs": "too near zero to tell"}, "rates": {"about": "By transition-state theory, at kT/h over the highest in free energy of the top and the two sides, with no tunnelling, diffusion or count of equivalent paths. Where two fragments meet, a constant is per site, and is to be multiplied by both coverages. The adsorbate's atoms vibrate harmonically on a rigid slab, with imaginary modes and those under 50 cm⁻¹ raised to that, which understates the entropy of what is loosely bound.", "°C": [200, 300, 400], "forward": {"rev-vdW-DF2_zero_point_change_to_the_top_eV": -0.17, "rev-vdW-DF2_prefactor_over_the_top_at_300_°C_per_s": "1.1e+12", "log10_rate_constant_per_s": {"rev-vdW-DF2": [7.9, 8.7, 9.2], "r²SCAN+rVV10": [7.6, 8.4, 9.0], "optB88-vdW": [7.0, 8.0, 8.6], "RPBE": [5.3, 6.5, 7.4], "range": [2.6, 2.2, 1.8], "range_without_RPBE": [0.9, 0.7, 0.6]}}, "backward": {"rev-vdW-DF2_zero_point_change_to_the_top_eV": 0.02, "rev-vdW-DF2_prefactor_over_the_top_at_300_°C_per_s": "1.1e+13", "log10_rate_constant_per_s": {"rev-vdW-DF2": [3.2, 4.9, 6.2], "r²SCAN+rVV10": [1.1, 3.2, 4.7], "optB88-vdW": [2.9, 4.7, 6.0], "RPBE": [4.2, 5.8, 6.9], "range": [3.1, 2.6, 2.2], "range_without_RPBE": [2.1, 1.7, 1.5]}}, "from_the_gas": {"about": "Of an ideal gas that is trapped at every collision, and then either leaves or takes this step, on 15 sites a nm².", "collisions_per_site_and_s_at_10_Pa": [12000.0, 11000.0, 10000.0], "log10_chance_per_collision": {"rev-vdW-DF2": [-3.6, -3.4, -3.3], "r²SCAN+rVV10": [-2.7, -2.7, -2.7], "optB88-vdW": [-4.0, -3.8, -3.6], "RPBE": [-12.1, -10.4, -9.3], "range": [9.4, 7.7, 6.6], "range_without_RPBE": [1.3, 1.1, 0.9]}}}, "in_rev-vdW-DF2": {"apart": {"CH3CH2CH3*": "C to 1 Mo", "CH3CH2CH2*": "C to 1 Mo", "H*": "H to 2 Mo"}, "along_the_path": {"before": {"eV_against_the_top_on_the_structures_mesh": -0.5, "parting_C1–H4_Å": 1.11, "bonded": "C to 1 Mo"}, "top": {"eV_against_the_top_on_the_structures_mesh": 0.0, "parting_C1–H4_Å": 1.5, "bonded": "C to 1 Mo (×2); H to 2 Mo; H to 1 Mo"}, "after": {"eV_against_the_top_on_the_structures_mesh": -0.42, "parting_C1–H4_Å": 2.51, "bonded": "C to 1 Mo (×2); H to 3 Mo; H to 1 Mo"}}, "at_the_top": {"bonds_to_the_slab_Å": {"C1–Mo(s)": [2.29], "H4–Mo(s)": [1.83, 2.13], "C5–Mo(s)": [2.5], "H6–Mo(s)": [1.98]}, "own_bonds_Å": {"C1–C5": 1.52, "C5–H6": 1.17, "C5–C8": 1.53}, "bader_charge_e": -0.31, "bader_charges_e": {"C1": -0.21, "C5": -0.03, "C8": 0.03}, "work_function_eV": {"clean": 4.27, "with_it": 3.79}, "d_band_centre_of_the_bonded_atoms_when_clean_eV": -0.15, "largest_move_of_a_slab_atom_Å": 0.2, "wavenumbers_cm-1": "841i 45 54 87 126 213 264 272 362 494 710 823 883 1017 1028 1055 1110 1167 1256 1284 1353 1397 1433 1441 1561 1583 2203 2930 2968 2980 2999 3008 3048", "structure_Å": "C1 0.00 0.00 2.37; H2 -0.99 0.06 2.84; H3 0.53 -0.91 2.68; H4 -0.61 -0.62 1.15; C5 0.83 1.25 2.56; H6 1.18 1.77 1.56; H7 0.23 2.06 3.00; C8 2.14 1.04 3.32; H9 2.74 0.25 2.84; H10 2.75 1.96 3.33; H11 1.93 0.75 4.36; Mo(s) 0.36 0.60 0.19; Mo(s) -1.35 -1.36 -0.71"}}, "notes": ["In RPBE the reactant lies above the free molecule at this structure, so that method's rates here mean little.", "No barrier was sought between the gas and its adsorbed state."], "run_times": ["a search for a fragment's poses with the learned potential PET-MAD (95 atoms): 601 s on 16 vCPUs (AMD EPYC).", "a search for a step's saddles with the learned potential PET-MAD (95 atoms): 525 s on 16 vCPUs (AMD EPYC).", "rev-vdW-DF2 search for a saddle and its ends in our DFT code, with the learned potential PET-MAD choosing the steps, 2 runs (95 atoms): 745 to 1,584 s each on 16 vCPUs (AMD EPYC).", "rev-vdW-DF2 relaxation of a slab in our DFT code (84 atoms): 71 s on 16 vCPUs (Intel Xeon).", "rev-vdW-DF2 single point on a slab in our DFT code, with a search for lower electronic states, 3 runs (84 to 95 atoms): 73 to 974 s each on 16 vCPUs (AMD EPYC, Intel Xeon).", "r²SCAN+rVV10 single point on a slab in our DFT code, with a search for lower electronic states, 2 runs (84 to 95 atoms): 220 to 238 s each on 16 vCPUs (AMD EPYC).", "optB88-vdW single point on a slab in our DFT code, with a search for lower electronic states, 2 runs (84 to 95 atoms): 70 to 111 s each on 16 vCPUs (AMD EPYC).", "RPBE single point on a slab in our DFT code, with a search for lower electronic states, 2 runs (84 to 95 atoms): 80 to 90 s each on 16 vCPUs (AMD EPYC).", "searches for saddles and their ends with a learned potential, and not DFT (95 atoms): 13 s on one shared H100.", "rev-vdW-DF2 force constants of an adsorbate by finite differences in our DFT code, 2 runs (95 atoms): 783 to 2,011 s each on 16 vCPUs (AMD EPYC, Intel Xeon)."]}